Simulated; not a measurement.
{"formula": "BaCO3", "space_group": "Pmmn", "property": "elastic stiffness", "method": {"name": "r²SCAN, from the stresses under strains of about 1% with the atoms relaxed, at 0 K", "program": "dft", "known_error": "In our tests of r²SCAN on semiconductors and insulators without moments, the bulk modulus was typically 6% from the measured one (167 crystals), and the shear modulus 4%, mostly too high (57)."}, "notes": ["The constants are the independent ones, in Voigt's notation, with x along a and y in the plane of a and b.", "The first three moduli are a polycrystal's, as Hill's means of Reuss's and Voigt's bounds, and they give the sound speeds and the Debye temperature. The hydrostatic bulk modulus is a single crystal's, in the limit of zero pressure. The minimum conductivity is Cahill's estimate of what vibrations alone would carry in the same solid fully disordered, at high temperature, and isn't the crystal's.", "An elastically stable crystal can still have unstable vibrations.", "The remaining notes are on the crystal's structure and ground state.", "The gap in r²SCAN is typically 20 to 30% too narrow, by our tests."], "caution": "Some of these results are doubtful; see the notes after them.", "structure": {"origin_choice": 2, "cell": {"a": 5.188, "b": 5.539, "c": 4.627}, "sites": [["Ba", "2a", 0.25, 0.25, 0.1226], ["C", "2b", 0.25, 0.75, 0.4952], ["O", "2b", 0.25, 0.75, 0.216], ["O", "4e", 0.25, 0.5486, 0.6342]], "relaxed_in": "r²SCAN", "starting_structure": "a calculated one from the Materials Cloud three-dimensional crystals database, as copied in the data set Massive Atomic Diversity"}, "values": {"bulk_modulus_GPa": 67.3, "shear_modulus_GPa": 23.3, "young_modulus_GPa": 62.6, "poisson_ratio": 0.34, "elastically_stable": true, "elastic_constants_GPa": {"C11": 79.3, "C12": 43.3, "C13": 28.5, "C22": 155, "C23": 47.6, "C33": 174, "C44": 45.1, "C55": 4.0, "C66": 19.7}, "density_g_per_cm3": 4.93, "hydrostatic_bulk_modulus_GPa": 62.6, "bulk_modulus_bounds_GPa": [62.6, 71.9], "shear_modulus_bounds_GPa": [13.5, 33.0], "universal_anisotropy_index": 7.3, "bulk_over_shear_modulus": 2.89, "young_moduli_along_x_y_z_GPa": [65.8, 125, 156], "linear_compressibilities_along_x_y_z_per_TPa": [9.96, 2.62, 3.4], "longitudinal_sound_speed_km_per_s": 4.47, "transverse_sound_speed_km_per_s": 2.17, "mean_sound_speed_km_per_s": 2.44, "debye_temperature_K": 307, "minimum_lattice_thermal_conductivity_W_per_m_K": 0.87}, "measured": ["Measured on BaCO3 (witherite, Pnma): bulk modulus 50.4 GPa (single crystal, 298 K, high-pressure X-ray diffraction).", "Measured on BaCO3 (Pnma): bulk modulus 50.4 GPa (high-pressure X-ray diffraction).", "Measured on BaCO3 (Pnma): density 4.3 g/cm³ (synthetic).", "Measured on BaCO3 (witherite, Pnma): density 4.2865 g/cm³.", "Measured on BaCO3 (witherite, Pnma): density 4.3 g/cm³."], "ground_state": {"method": "r²SCAN", "program": "dft", "energy_above_hull_meV_per_atom": 47, "magnetic_order": "none"}, "notes_on_the_results": {"notes": ["The crystal is so anisotropic that its polycrystal's shear modulus, and what follows from that, is only a rough guide.", "The remaining notes are on the crystal's structure and ground state.", "The crystal lies 47 meV per atom above another structure of this formula, a measured one (COD 9013804) in space group Pnma."]}, "run_times": {"this_property": ["r²SCAN relaxation in a fixed cell for the elastic constants, 5 runs (10 atoms, 150 k-points): from 7 s (2 steps) to 24 s (5 steps) on 4 vCPUs (Intel Xeon), summing to 76 s.", "r²SCAN relaxation in a fixed cell for the elastic constants, 2 runs (10 atoms, 150 k-points, 5 steps): 6 to 8 s each on 16 vCPUs (AMD EPYC).", "Together these used 8.8 vCPU-minutes."]}}